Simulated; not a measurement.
{"material": "amorphous SiO₂/largely crystalline HfO₂ with an oxide layer of 75% La and 25% Sm", "family": "dipole layers between amorphous silica and largely crystalline hafnia", "design": {"dopant": "La", "codopant": "Sm", "share": 25}, "added_cations_1e14_per_cm2": {"La": 5.44, "Sm": 1.81}, "method": "Learned potentials made this structure. NEP89 quenched the two films, and PET-MAD relaxed them, and then, with every mass set to 25 u, melted the middle of the stack at 5000 K, held it at 3200 K for 4.5 ps, cooled it to 1400 K in 9 ps and then to 100 K, and relaxed it. r²SCAN in our DFT code at 500 eV (PAW, Γ point, dipole correction) then relaxed it for up to 12 steps, towards 0.12 eV/Å. Atoms tagged 0 stayed where the potentials put them, and those tagged 2 moved as one body. The undoped stacks' and crystalline oxides' values were calculated beforehand in our DFT code, with the same PAW files. A threshold shift is the vacuum step of a blank, which is the same stack with a layer of HfO₂, less this stack's. The learned potential is poor for open 4f shells, so it melted Y in place of Sm, and only the DFT relaxation tells the two apart. There Sm is trivalent, with its 4f electrons held in the core, so their levels are left out of the gap.", "check_against_measurements": "This method missed its check: for six elements, differences between mean shifts were 0.32 V off, where 0.25 was allowed and predicting no change gives 0.44. That supports a large change's direction, and not its size. The other quantities are unchecked. No measured shift was compared for Sm.", "limits": "There is no silicon channel, gate metal or fixed charge, and the layer was put at the interface by hand. The potentials have no explicit long-range electrostatics. PET-MAD's energies favour large dipoles more than r²SCAN's do, so it probably exaggerates differences between layers. The slab's free faces can set its gap. The melt's height is fixed by an assumed volume for each oxide, which the added thickness mostly repeats.", "note": "This is one small glass. Its step scatters from glass to glass by 0.6 to 1.2 V, depending on the layer, so only the mean of many is a prediction. A state's shares are as our DFT code divides it among the atoms, and another division would give other shares.", "caution": "Some of these results are doubtful; see the notes after them.", "zero_of_the_shifts": "The blank only adds HfO₂ to HfO₂, which should shift nothing, yet its vacuum step lies 0.26 ± 0.05 V from that of the stack with no layer, for an unknown cause. So the zero of these shifts is unsure by about that much, and those from the blank were mostly more negative than the measured ones.", "threshold_shift_of_all_cells_V": {"mean": -0.629, "standard_error": 0.072, "cells": 127, "mean_from_the_stack_with_no_layer": -0.373}, "r2SCAN": {"vacuum_step_hafnia_less_silica_eV": 0.427, "slab_gap_eV": 3.971, "highest_filled_state_shares": {"O": 0.94, "Si": 0.0, "Hf": 0.06, "La": 0.0, "Sm": 0.0}, "lowest_empty_state_shares": {"O": 0.54, "Si": 0.12, "Hf": 0.02, "La": 0.28, "Sm": 0.03}, "threshold_shift_V": -0.881, "largest_force_left_eV_per_angstrom": 0.116, "dopants": {"La": {"effective_coordination_number": 5.25, "oxygen_bond_angstrom": 2.421, "share_of_its_oxygens_on_Si": 0.35, "share_of_its_oxygens_on_Hf": 0.57}, "Sm": {"effective_coordination_number": 5.7, "oxygen_bond_angstrom": 2.316, "share_of_its_oxygens_on_Si": 0.58, "share_of_its_oxygens_on_Hf": 0.33}}, "Si_O_Si_bridges": 43, "oxygens_on_one_Si": 10, "O_O_bonds": 0}, "structure_from_the_learned_potentials": {"cell_angstrom": [10.5, 10.5, 30.0], "elements": "O O Si Si Si O O O Si O O Si O O Si O Si O Si Si O O O O O Si O Si O O O O Si O Si Si O O Si O O O O Si O O O O O O Si O O Si O O O O O O Si O Si O Si Si O O O Si Si O O O O O O O Hf O O Hf O Hf O Hf Hf O Hf O Hf Hf O O Hf O O O Hf O O O O O O Hf O O Hf O O Hf O O Hf O Hf O Hf O Hf Hf Hf O Hf O Hf O O O Hf O O O O O O O O O Hf O O Hf La O La O O La O Sm La O O La O Sm O O O O O La", "tags": "11100011100110011011101000011110000000100010011110101111001111101011100022111121112122111221121122212221122111211111211112212211121212112211111211111111111111111111", "positions_angstrom": [[5.29, 7.619, 14.121], [10.302, 2.594, 12.642], [0.482, 6.463, 11.217], [5.177, 0.056, 7.085], [10.236, 8.836, 7.471], [8.065, 0.122, 8.784], [1.305, 6.528, 15.085], [1.849, 9.712, 10.428], [6.804, 4.267, 12.121], [1.141, 4.42, 7.864], [4.697, 5.555, 5.904], [2.442, 5.562, 15.764], [3.54, 5.312, 14.59], [2.021, 5.082, 5.5], [1.091, 3.98, 6.298], [1.239, 7.722, 12.027], [6.43, 1.209, 12.661], [6.965, 6.523, 7.048], [9.096, 10.109, 9.869], [4.857, 4.141, 9.587], [1.13, 6.284, 9.748], [5.476, 10.496, 8.648], [7.933, 6.899, 9.397], [4.266, 1.364, 6.686], [8.49, 2.088, 7.055], [3.159, 6.142, 6.03], [2.283, 10.496, 5.714], [5.246, 1.008, 9.9], [10.11, 1.882, 16.114], [1.467, 1.77, 10.746], [5.864, 4.552, 10.82], [9.384, 10.019, 6.675], [2.674, 8.983, 6.228], [4.204, 9.258, 6.805], [2.622, 1.268, 6.698], [8.585, 3.684, 6.711], [8.774, 4.814, 7.892], [2.877, 6.382, 7.617], [2.317, 0.692, 9.868], [6.706, 0.15, 6.478], [2.934, 7.616, 5.346], [1.292, 8.655, 7.059], [9.571, 0.907, 10.678], [8.154, 0.487, 7.206], [1.854, 2.555, 6.119], [8.345, 9.135, 10.885], [3.28, 4.656, 9.549], [7.718, 0.67, 13.433], [8.417, 4.314, 11.899], [9.471, 7.399, 7.278], [9.823, 4.163, 12.777], [7.084, 4.106, 6.12], [9.452, 6.901, 11.444], [0.22, 1.351, 11.712], [3.793, 0.674, 10.482], [6.908, 7.372, 11.893], [10.009, 3.853, 5.865], [5.543, 4.683, 8.268], [2.891, 9.297, 13.078], [0.541, 5.072, 12.053], [8.097, 7.555, 10.848], [5.053, 0.923, 13.449], [1.712, 9.38, 12.014], [2.164, 1.002, 8.258], [5.692, 6.764, 12.785], [2.068, 5.464, 8.68], [1.964, 4.12, 16.273], [6.346, 0.827, 11.067], [4.339, 6.587, 11.957], [8.352, 6.4, 7.91], [6.032, 5.204, 6.794], [10.206, 9.215, 9.051], [9.284, 3.169, 23.009], [1.778, 10.03, 22.391], [7.556, 4.219, 21.026], [5.332, 8.479, 17.471], [7.603, 0.705, 20.724], [1.458, 7.977, 18.648], [3.22, 8.43, 22.839], [1.291, 5.21, 18.741], [6.416, 2.553, 15.791], [9.942, 8.465, 18.326], [9.862, 8.513, 24.654], [5.769, 3.451, 21.76], [1.809, 1.435, 24.316], [2.99, 1.393, 22.653], [6.518, 10.024, 18.158], [4.959, 5.538, 21.775], [6.192, 2.93, 17.754], [4.038, 3.212, 22.805], [8.595, 1.25, 22.805], [1.474, 9.753, 20.369], [10.499, 8.393, 20.498], [6.719, 4.586, 23.55], [5.902, 10.404, 21.796], [2.124, 1.402, 20.786], [9.675, 6.863, 22.768], [7.121, 7.576, 24.58], [5.846, 6.45, 23.629], [4.946, 3.438, 19.552], [9.789, 10.005, 22.514], [1.413, 3.385, 22.516], [1.89, 8.481, 24.469], [6.656, 1.979, 22.71], [10.262, 9.004, 16.4], [0.535, 6.756, 24.229], [1.632, 6.645, 22.53], [10.035, 1.802, 21.064], [5.668, 7.137, 20.555], [2.47, 4.874, 20.764], [1.801, 4.86, 24.538], [3.709, 1.578, 19.387], [6.91, 10.002, 16.173], [3.308, 1.259, 15.633], [9.06, 1.114, 19.44], [6.988, 6.449, 19.231], [8.628, 5.073, 22.77], [4.766, 4.248, 17.088], [0.866, 3.303, 20.396], [2.322, 2.869, 18.769], [0.964, 6.536, 20.32], [2.932, 5.006, 22.83], [0.42, 3.218, 24.21], [4.246, 6.558, 19.191], [8.291, 8.373, 23.176], [9.804, 1.253, 24.497], [3.347, 8.222, 18.007], [10.122, 5.0, 20.966], [2.963, 10.204, 18.856], [7.288, 10.166, 23.173], [3.285, 4.785, 18.614], [9.825, 5.044, 24.55], [4.713, 1.425, 21.107], [5.305, 8.221, 22.392], [7.328, 6.831, 22.029], [2.818, 8.235, 20.856], [3.85, 6.596, 23.891], [4.216, 10.354, 23.077], [8.345, 9.55, 18.758], [9.684, 6.552, 18.888], [8.501, 5.039, 19.474], [7.714, 1.484, 17.946], [7.643, 4.349, 17.764], [0.596, 10.103, 24.103], [9.667, 7.494, 14.781], [9.76, 3.214, 18.975], [6.273, 6.338, 16.886], [2.881, 8.998, 16.254], [0.609, 10.482, 12.573], [4.73, 9.836, 15.064], [6.341, 5.324, 13.283], [3.0, 7.13, 13.469], [1.43, 0.418, 16.583], [5.785, 9.201, 20.066], [0.233, 0.03, 18.835], [10.181, 4.081, 16.652], [3.168, 6.331, 17.016], [8.098, 1.163, 15.529], [6.379, 2.86, 12.754], [5.052, 2.543, 9.445], [5.181, 1.098, 18.084], [9.643, 4.652, 14.285], [8.411, 6.704, 16.232], [4.377, 3.021, 14.769]]}, "structure_after_r2SCAN": {"cell_angstrom": [10.5, 10.5, 30.0], "elements": "O O Si Si Si O O O Si O O Si O O Si O Si O Si Si O O O O O Si O Si O O O O Si O Si Si O O Si O O O O Si O O O O O O Si O O Si O O O O O O Si O Si O Si Si O O O Si Si O O O O O O O Hf O O Hf O Hf O Hf Hf O Hf O Hf Hf O O Hf O O O Hf O O O O O O Hf O O Hf O O Hf O O Hf O Hf O Hf O Hf Hf Hf O Hf O Hf O O O Hf O O O O O O O O O Hf O O Hf La O La O O La O Sm La O O La O Sm O O O O O La", "tags": "11100011100110011011101000011110000000100010011110101111001111101011100022111121112122111221121122212221122111211111211112212211121212112211111211111111111111111111", "positions_angstrom": [[5.371, 7.313, 14.16], [10.355, 2.429, 12.661], [0.443, 6.354, 11.228], [5.177, 0.056, 7.085], [10.236, 8.836, 7.471], [8.065, 0.122, 8.784], [1.219, 5.894, 14.914], [1.898, 9.595, 10.365], [6.788, 4.042, 12.094], [1.141, 4.42, 7.864], [4.697, 5.555, 5.904], [2.399, 4.878, 15.399], [3.509, 4.8, 14.226], [2.021, 5.082, 5.5], [1.091, 3.98, 6.298], [1.217, 7.589, 12.024], [6.431, 1.029, 12.573], [6.965, 6.523, 7.048], [9.075, 10.078, 9.869], [4.819, 4.096, 9.555], [1.088, 6.226, 9.748], [5.476, 10.496, 8.648], [7.936, 6.87, 9.394], [4.266, 1.364, 6.686], [8.49, 2.088, 7.055], [3.159, 6.142, 6.03], [2.283, 10.496, 5.714], [5.219, 1.021, 9.865], [10.221, 1.248, 15.927], [1.476, 1.657, 10.749], [5.823, 4.359, 10.82], [9.384, 10.019, 6.675], [2.674, 8.983, 6.228], [4.204, 9.258, 6.805], [2.622, 1.268, 6.698], [8.585, 3.684, 6.711], [8.774, 4.814, 7.892], [2.877, 6.382, 7.617], [2.333, 0.603, 9.857], [6.706, 0.15, 6.478], [2.934, 7.616, 5.346], [1.292, 8.655, 7.059], [9.557, 0.876, 10.657], [8.154, 0.487, 7.206], [1.854, 2.555, 6.119], [8.34, 9.081, 10.869], [3.263, 4.651, 9.531], [7.738, 0.402, 13.214], [8.39, 4.02, 11.763], [9.471, 7.399, 7.278], [9.75, 3.942, 12.698], [7.084, 4.106, 6.12], [9.409, 6.814, 11.47], [0.231, 1.207, 11.696], [3.802, 0.63, 10.488], [6.878, 7.315, 11.874], [10.009, 3.853, 5.865], [5.543, 4.683, 8.268], [2.899, 9.194, 13.006], [0.424, 4.939, 12.026], [8.075, 7.507, 10.856], [5.043, 0.558, 13.215], [1.732, 9.227, 11.95], [2.164, 1.002, 8.258], [5.696, 6.591, 12.742], [2.068, 5.464, 8.68], [1.991, 3.375, 15.772], [6.398, 0.913, 10.937], [4.326, 6.486, 11.959], [8.352, 6.4, 7.91], [6.032, 5.204, 6.794], [10.206, 9.215, 9.051], [9.166, 2.234, 22.688], [1.66, 9.094, 22.069], [7.441, 3.274, 20.701], [5.297, 7.672, 17.288], [7.467, -0.186, 20.385], [1.337, 7.187, 18.183], [3.102, 7.494, 22.518], [1.3, 4.412, 18.313], [6.231, 1.52, 15.561], [9.788, 7.506, 17.846], [9.744, 7.578, 24.332], [5.667, 2.514, 21.47], [1.691, 0.499, 23.994], [2.872, 0.458, 22.331], [6.513, 9.169, 18.01], [4.846, 4.609, 21.46], [6.138, 2.079, 17.449], [3.92, 2.276, 22.484], [8.477, 0.315, 22.483], [1.359, 8.84, 20.012], [10.415, 7.471, 20.117], [6.601, 3.65, 23.228], [5.782, 9.498, 21.508], [2.045, 0.512, 20.452], [9.557, 5.928, 22.447], [7.003, 6.641, 24.259], [5.728, 5.514, 23.307], [4.836, 2.546, 19.201], [9.671, 9.069, 22.192], [1.295, 2.45, 22.194], [1.772, 7.546, 24.148], [6.536, 1.038, 22.418], [10.182, 8.452, 15.974], [0.417, 5.82, 23.908], [1.514, 5.71, 22.209], [9.968, 0.856, 20.797], [5.574, 6.224, 20.268], [2.358, 3.937, 20.413], [1.683, 3.925, 24.217], [3.625, 0.707, 19.056], [7.015, 9.134, 16.036], [3.264, 0.676, 15.554], [9.011, 0.218, 19.176], [6.918, 5.553, 18.942], [8.51, 4.138, 22.449], [4.791, 3.499, 16.773], [0.794, 2.363, 20.118], [2.229, 1.993, 18.409], [0.849, 5.637, 19.971], [2.814, 4.07, 22.508], [0.302, 2.282, 23.888], [4.174, 5.696, 18.878], [8.173, 7.437, 22.854], [9.686, 0.317, 24.176], [3.276, 7.388, 17.652], [10.04, 4.076, 20.667], [2.897, 9.332, 18.524], [7.17, 9.231, 22.852], [3.263, 3.932, 18.299], [9.707, 4.108, 24.229], [4.612, 0.52, 20.784], [5.187, 7.286, 22.07], [7.214, 5.892, 21.712], [2.69, 7.3, 20.513], [3.732, 5.661, 23.569], [4.098, 9.418, 22.756], [8.352, 8.664, 18.537], [9.66, 5.581, 18.614], [8.413, 4.122, 19.185], [7.671, 0.674, 17.726], [7.624, 3.506, 17.395], [0.478, 9.167, 23.782], [9.539, 6.827, 14.526], [9.71, 2.342, 18.718], [6.256, 5.611, 16.657], [2.975, 8.209, 15.841], [0.589, 10.307, 12.485], [4.883, 9.56, 15.042], [6.476, 5.196, 13.198], [3.004, 7.034, 13.68], [1.39, -0.322, 16.383], [5.744, 8.278, 19.814], [0.172, -0.8, 18.52], [10.289, 3.406, 16.54], [3.158, 5.536, 16.69], [8.244, 0.34, 15.382], [6.344, 2.68, 12.826], [4.922, 2.506, 9.315], [5.145, 0.202, 17.795], [9.44, 4.38, 14.202], [8.546, 6.379, 16.417], [4.176, 2.461, 14.565]]}, "notes_on_the_results": {"known_limit": "Where our DFT code holds a lanthanide's 4f shell in the core, it uses pslibrary's PAW files with an added f projector. That projector was set by agreement with VASP, so a repeat in VASP isn't wholly independent. "}, "run_times": ["melt and quench of 2 cells with the learned potential PET-MAD, 64 runs (164 atoms): 2,258 to 6,462 s each on 4 vCPUs (AMD EPYC, Intel Xeon).", "r²SCAN relaxation in our DFT code, 128 runs (164 atoms): 135 to 974 s each on 16 vCPUs (AMD EPYC, Intel Xeon).", "HSE06 single point in our DFT code, 4 runs (164 atoms): 419 to 680 s each on 16 vCPUs (AMD EPYC, Intel Xeon)."]}